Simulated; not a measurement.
{"step": "HCl* → Cl* + H*", "covered_by": "Cl*, 6 in the cell, or 5.2 a nm²", "face": "NiSi₂(111)", "about": "Part of a network of reactions for the thermal atomic layer deposition of NiSi2 on itself. The slab was cut from the crystal at rev-vdW-DF2's lattice (a = 5.437 Å), and is 10.9 Å thick, with its lowest 50% of atoms held and Si outermost. In rev-vdW-DF2 it had the lowest surface energy of 18 endings of 9 low-index faces that aren't polar, each in its smallest cell, at chemical potentials midway between those of the film's equilibria with its two neighbouring solids. In rev-vdW-DF2's tests of this slab with Cl, CO and an adatom, a finer k-mesh than the energies' moved an energy of adsorption by up to 0.02 eV (2.5%), a wider cell (where the site was the same) by 0.009 eV (1.1%), and more held layers by 0.01 eV (1.2%), where the percentages are of those energies' mean size.", "method": "Plane-wave PAW DFT in our DFT code. rev-vdW-DF2 made the structures and vibrations, from starts that learned potentials proposed, and r²SCAN+rVV10, optB88-vdW and RPBE are single points on those structures. optB88-vdW is close kin to rev-vdW-DF2, so their agreement shows little. RPBE has no dispersion, so it binds large fragments too weakly, to the slab and to each other. A star marks what is adsorbed. Energies are electronic, with no zero-point energy unless they say so. PET-MAD ran with D3 dispersion. The slab is Ni36Si72, with its lowest 54 atoms held, in a cell of 1.15 nm² by 27.5 Å, with a dipole correction. Its k-mesh is 2×2 shifted for structures and 3×3 shifted for energies, which are extrapolated from a Gaussian smearing of 0.2 eV. Each energy had a search for lower electronic states. rev-vdW-DF2's also tested for a magnet, and the other methods have spin only where it found one. In a bond or a structure the slab's atoms are marked (s) and the layer's (l), and z is from the slab's highest atom under the layer alone. Atoms count as bonded within 1.22 times the sum of their covalent radii plus 0.1 Å, and hollows of different stacking aren't told apart. Wavenumbers are with the slab held still, so by the reduced mass the stretch of a bond to one of its atoms is too low, by up to about half where that atom is much the lighter. The layer is held still too, so the stretch of a heavy atom's bond to one of its light atoms can be several times too low. The layer's copies are spectators, and whatever the equation names is added to them. Every structure has that same count, which stay whole on the slab but are arranged anew, and its energy is taken against the layer alone, as its own search arranged it, which needn't be the lowest way. What is added can squeeze the spectators into the rest of a small cell, which can cost more than on a wide face at this coverage. Only a metal atom that is added, bare or in a complex, may bond to spectators, and not if one of its ligands is their like. Any other bond to one counts as another species, and so as another step. Whether such a layer would form, or last at a process's temperature, isn't tested here. Each reactant and product is at its lowest found, in a cell of its own with the whole layer.", "the_layer_alone_in_rev-vdW-DF2": {"copies_by_their_bonds": {"Cl to 1 Si": 6}}, "search": "The learned potential PET-MAD began 18 scans and 40 guesses with the bonds half made, tried tops in 80 further arrangements of the spectators, and refined the lowest. DFT tried 3 of its lowest paths, and a lower one may exist. Moves between sites, of the spectators too, are taken to be faster than the step.", "known_errors": ["Against 15 barriers of small molecules on Ru, Rh, Ir and NiAl, derived from measurements (three are those of functionals that match molecular beams, one of them RPBE), the mean absolute error was 0.41 eV (46% of the mean size) in rev-vdW-DF2, 0.50 (55%) in r²SCAN+rVV10, 0.35 (39%) in optB88-vdW and 0.16 (18%) in RPBE. On average rev-vdW-DF2 put the 7 from the gas 0.56 eV (77%) too low, the 5 splittings on the surface 0.29 eV (31%) too low and the 3 recombinations 0.28 eV (22%) too high. In rev-vdW-DF2, 29 differences between them of over 0.2 eV (0.87 on average) were 58% off, and 86% had the right sign. So rev-vdW-DF2 missed our pass mark (0.2 eV and 25%, with differences under 50% off and 85% right in sign). RPBE met it. Trends between faces are barely tested. No measured case had a halogen, a precursor or a large ligand, or was on Mo or a silicide.", "That check is of clean faces. Among spectators only two values were checked, water's binding among O on Ru and CO's barrier to burning among O on Rh (with 0.44 of a layer, against the measured 0.5), and the mean absolute error was 0.18 eV (20% of the mean size) in rev-vdW-DF2, 0.33 (37%) in r²SCAN+rVV10, 0.18 (21%) in optB88-vdW and 0.27 (30%) in RPBE. These are too few for a pass.", "A lower arrangement may exist. A fragment that is no step's reactant has seldom had such a start.", "Of 161 random states and tops on covered faces, a search twice as long from another seed found one lower by over 0.1 eV for 29 (18%), by 1.12 eV at most, and only a higher one for 25. It found one for 1 of the 2 that had none.", "In 14 random cases with no spin in the narrower cells, VASP's r²SCAN+rVV10 gave the saddles' heights over their two ends within 0.008 eV of this program's on average (1.0% of their mean size), and 0.04 eV at worst."], "outcome": "The top is a saddle that was converged on DFT's forces, with a negative curvature along its mode. DFT relaxations from its two sides gave the structures before and after it. Those could stop at 0.05 eV/Å, so either may be a shelf and no true minimum.", "top_above_the_reactants_eV": {"covered": {"rev-vdW-DF2": 0.4, "r²SCAN+rVV10": 0.37, "optB88-vdW": 0.46, "RPBE": 0.49, "range": "0.12 eV, 28% of their mean size (0.09 eV without RPBE)"}, "clean": {"rev-vdW-DF2": 0.25, "r²SCAN+rVV10": 0.27, "optB88-vdW": 0.25, "RPBE": 0.42}}, "top_above_the_free_molecule_eV": {"covered": {"rev-vdW-DF2": 0.06, "r²SCAN+rVV10": 0.05, "optB88-vdW": 0.07, "RPBE": 0.51, "range": "0.46 eV, 267% of their mean size (0.02 eV without RPBE)", "signs": "agree"}, "clean": {"rev-vdW-DF2": 0.05, "r²SCAN+rVV10": 0.07, "optB88-vdW": 0.03, "RPBE": 0.43}}, "top_above_the_products_eV": {"covered": {"rev-vdW-DF2": 1.3, "r²SCAN+rVV10": 1.51, "optB88-vdW": 1.38, "RPBE": 1.34, "range": "0.21 eV, 15% of their mean size (0.21 eV without RPBE)"}, "clean": {"rev-vdW-DF2": 1.63, "r²SCAN+rVV10": 1.89, "optB88-vdW": 1.69, "RPBE": 1.66}}, "reaction_energy_eV": {"covered": {"rev-vdW-DF2": -0.9, "r²SCAN+rVV10": -1.14, "optB88-vdW": -0.93, "RPBE": -0.85, "range": "0.29 eV, 30% of their mean size (0.24 eV without RPBE)", "signs": "agree"}, "clean": {"rev-vdW-DF2": -1.38, "r²SCAN+rVV10": -1.62, "optB88-vdW": -1.44, "RPBE": -1.24}}, "rise_of_the_top_from_the_clean_face_eV": {"rev-vdW-DF2": 0.01, "r²SCAN+rVV10": -0.02, "optB88-vdW": 0.04, "RPBE": 0.08, "range": "0.10 eV, of values near zero (0.06 eV without RPBE)", "signs": "too near zero to tell"}, "rates": {"about": "By transition-state theory, at kT/h over the highest in free energy of the top and the two sides, with no tunnelling, diffusion or count of equivalent paths. Where two fragments meet, a constant is per site, and is to be multiplied by both coverages. The adsorbate's atoms vibrate harmonically on a rigid slab, with imaginary modes and those under 50 cm⁻¹ raised to that, which understates the entropy of what is loosely bound. They leave out the layer's own vibrations and the entropy of its arrangements.", "°C": [200, 300, 400], "forward": {"rev-vdW-DF2_zero_point_change_to_the_top_eV": -0.11, "rev-vdW-DF2_prefactor_over_the_top_at_300_°C_per_s": "1.5e+12", "log10_rate_constant_per_s": {"rev-vdW-DF2": [9.1, 9.7, 10.1], "r²SCAN+rVV10": [9.4, 9.9, 10.3], "optB88-vdW": [8.5, 9.2, 9.6], "RPBE": [8.2, 8.9, 9.4], "range": [1.2, 1.0, 0.9], "range_without_RPBE": [0.9, 0.7, 0.7]}}, "backward": {"rev-vdW-DF2_zero_point_change_to_the_top_eV": -0.11, "rev-vdW-DF2_prefactor_over_the_top_at_300_°C_per_s": "1.4e+13", "log10_rate_constant_per_s": {"rev-vdW-DF2": [0.5, 2.7, 4.3], "r²SCAN+rVV10": [-1.8, 0.9, 2.8], "optB88-vdW": [-0.5, 2.0, 3.7], "RPBE": [0.0, 2.4, 4.0], "range": [2.3, 1.8, 1.5], "range_without_RPBE": [2.3, 1.8, 1.5]}}, "from_the_gas": {"about": "Of an ideal gas that is trapped at every collision, and then either leaves or takes this step, on 15 sites a nm². It assumes a free way to where the path begins, which may be a ready hole in the layer, so the real chance may be orders of magnitude lower.", "collisions_per_site_and_s_at_10_Pa": [13000.0, 12000.0, 11000.0], "log10_chance_per_collision_if_the_way_in_is_free": {"rev-vdW-DF2": [-2.1, -2.0, -1.9], "r²SCAN+rVV10": [-2.0, -2.0, -1.9], "optB88-vdW": [-2.3, -2.1, -2.0], "RPBE": [-6.9, -6.0, -5.3], "range": [4.9, 4.0, 3.4], "range_without_RPBE": [0.3, 0.1, 0.1]}}}, "in_rev-vdW-DF2": {"apart": {"HCl*": "no bond to the slab", "Cl*": "Cl to 1 Si", "H*": "H to 1 Si"}, "along_the_path": {"before": {"eV_against_the_top_on_the_structures_mesh": -0.25, "parting_Cl1–H2_Å": 1.3, "bonded": "no bond to the slab"}, "top": {"eV_against_the_top_on_the_structures_mesh": 0.0, "parting_Cl1–H2_Å": 1.51, "bonded": "Cl to 1 Si"}, "after": {"eV_against_the_top_on_the_structures_mesh": -1.09, "parting_Cl1–H2_Å": 3.1, "bonded": "Cl to 1 Si; H to 1 Ni and 1 Si"}}, "at_the_top": {"bonds_to_the_slab_Å": {"Cl1–Si(s)": [2.47]}, "own_bonds_Å": {"Cl1–H2": 1.51}, "bader_charge_e": -0.2, "bader_charges_e": {"Cl1": -0.4, "H2": 0.2}, "work_function_eV": {"the_layer_alone": 5.64, "with_it": 5.61}, "wavenumbers_cm-1": "631i 56 95 260 408 893", "to_the_nearest_spectators_Å": ["Cl1–Cl(l) 3.96", "Cl1–Cl(l) 3.96", "Cl1–Cl(l) 4.58"], "structure_Å": "Cl1 0.00 0.00 2.24; H2 0.88 0.50 1.12; Si(s) -0.79 -0.45 -0.06; Cl(l) -2.68 2.91 2.07; Cl(l) 1.18 -3.77 2.06; Cl(l) -4.56 -0.43 2.09"}}, "doubts": ["The barrier to getting through the layer from the gas has no estimate here, and may be what limits this step."], "run_times": ["a search for a fragment's layers with the learned potential PET-MAD (126 atoms): 3,204 s on 16 vCPUs (AMD EPYC).", "anneals by molecular dynamics, and relaxations with a learned potential, and not DFT (114 atoms): 96 s on one shared H100.", "relaxations with a learned potential, and not DFT (114 atoms): 1 s on one shared H100.", "rev-vdW-DF2 relaxation of a slab in our DFT code, 3 runs (114 atoms): 76 to 90 s each on 16 vCPUs (AMD EPYC).", "rev-vdW-DF2 single point on a slab in our DFT code, with a search for lower electronic states, 3 runs (114 to 116 atoms): 34 to 411 s each on 16 vCPUs (AMD EPYC, Intel Xeon).", "a search for a fragment's poses with the learned potential PET-MAD (110 atoms): 308 s on 16 vCPUs (AMD EPYC).", "a search for a step's saddles with the learned potential PET-MAD, 2 runs (110 to 116 atoms): 1,335 to 2,091 s each on 16 vCPUs (AMD EPYC).", "a search for a fragment's poses among spectators with the learned potential PET-MAD (116 atoms): 292 s on 16 vCPUs (AMD EPYC).", "rev-vdW-DF2 search for a saddle and its ends in our DFT code, with the learned potential PET-MAD choosing the steps (116 atoms): 2,654 s on 16 vCPUs (Intel Xeon).", "r²SCAN+rVV10 single point on a slab in our DFT code, with a search for lower electronic states, 2 runs (114 to 116 atoms): 197 to 238 s each on 16 vCPUs (AMD EPYC).", "optB88-vdW single point on a slab in our DFT code, with a search for lower electronic states, 2 runs (114 to 116 atoms): 72 to 75 s each on 16 vCPUs (AMD EPYC).", "RPBE single point on a slab in our DFT code, with a search for lower electronic states, 2 runs (114 to 116 atoms): 59 to 61 s each on 16 vCPUs (AMD EPYC).", "rev-vdW-DF2 force constants of an adsorbate by finite differences in our DFT code (116 atoms): 202 s on 16 vCPUs (AMD EPYC)."]}